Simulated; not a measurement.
{"formula": "PbO", "space_group": "P4/nmm", "property": "Raman spectrum", "method": {"name": "harmonic modes at Γ, from force constants by displacements in r²SCAN+rVV10, and Born charges and Raman tensors by perturbation theory in r²SCAN, with Placzek's formula for a powder's areas at 532 nm and 300 K, off resonance", "program": "The DFT code, with our own scripts for the modes, their symmetries and their areas", "known_error": "In our tests on 40 insulators, half of 110 measured Raman lines were met within 1.4%, and nine in ten within 7%; the line of largest area was the one that is measured strongest in 8 of 10 crystals (whose spectra we took from memory), and no efficiency was set against a measured one."}, "notes": ["Strongest means of largest area. Widths aren't calculated, and a narrow line may stand taller.", "The vibrations are calculated without spin–orbit coupling, which can shift them with such heavy atoms.", "The remaining notes are on the crystal's structure and ground state.", "The gap in r²SCAN+rVV10 is typically 20 to 30% too narrow, by our tests."], "caution": "Some of these results are doubtful; see the notes after them.", "values": {"lines_allowed_by_symmetry": 4, "strongest_line_cm-1": 152, "strongest_line_percent_of_area": 71, "strongest_line_efficiency_1e-9_per_cm_per_sr": 1600, "total_efficiency_1e-9_per_cm_per_sr": 2300, "lines": [{"frequency_cm-1": 86, "symmetry": "Eg", "area_percent_of_strongest": 17, "kinetic_energy_and_motion": "Pb 100%"}, {"frequency_cm-1": 152, "symmetry": "A1g", "area_percent_of_strongest": 100, "kinetic_energy_and_motion": "Pb 100%"}, {"frequency_cm-1": 351, "symmetry": "B1g", "area_percent_of_strongest": 22, "kinetic_energy_and_motion": "O 100%"}, {"frequency_cm-1": 421, "symmetry": "Eg", "area_percent_of_strongest": 3, "kinetic_energy_and_motion": "O 100%; stretches Pb–O"}], "optical_modes_by_where_symmetry_allows_them": {"Raman": "A1g + B1g + 2Eg", "infrared": "A2u + Eu"}, "mean_electronic_permittivity": 6.03}, "structure": {"origin_choice": 2, "cell": {"a": 3.978, "c": 5.012}, "sites": [["Pb", "2c", 0.25, 0.25, 0.2363], ["O", "2a", 0.75, 0.25, 0]], "relaxed_in": "r²SCAN+rVV10", "starting_structure": "a measured one from the Crystallography Open Database"}, "ground_state": {"method": "r²SCAN+rVV10", "program": "dft", "energy_above_hull_meV_per_atom": 0, "magnetic_order": "none"}, "notes_on_the_results": {"notes": ["This crystal's measured lines, matched by symmetry and order, are as quoted by Canepa et al. (arXiv:1204.2842; at 295 K).", "With a least direct gap of only 2.66 eV in r²SCAN+rVV10, the Raman strengths are rough, and in our test a gap of 1.2 eV gave ZnO the wrong strongest line. They grow fast as a gap narrows, so any error in the gap shows in them, and a laser of 2.33 eV that is near the real gap, or above it, gives other strengths, by resonance.", "A separate calculation of its harmonic spectrum, by frozen waves, found no imaginary mode at its own wavevectors."]}, "run_times": {"this_property": ["r²SCAN+rVV10 finite-difference Γ-point phonons with their ground state (4 atoms, 192 k-points): 45 s on 4 vCPUs (Intel Xeon).", "r²SCAN DFPT permittivity and Born charges with their ground state (4 atoms, 192 k-points, 384-point k-mesh for the field's response in a reduced basis): 35 s on 4 vCPUs (AMD EPYC).", "r²SCAN DFPT Raman tensors and χ⁽²⁾ with their ground state (4 atoms, 180 k-points, 800-point k-mesh for the field's response in a reduced basis): 1.9 min on 16 vCPUs (Intel Xeon).", "Together these used 35 vCPU-minutes."]}}